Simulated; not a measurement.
{"series": "A molecule breaks one of a surface atom's bonds (the proton's relay: none; the surface: Si(110), with one H on each top Si atom; the site: 1; the bond: to *Si (a back bond); the atom's end groups: Cl₂; the atom's bonds to the solid: 2; the earlier steps: 1 × HCl)", "what_changes": "the etchant", "about": "These values are gathered from the members' own records, and the series may have further members that aren't given here. A pair of members is compared in the methods that have both. The methods disagree on it if two put it in opposite orders, each by more than any stated margin, and it's otherwise too close to tell if one is within that margin. Signs are counted likewise. A percentage is null where the mean size is within the margin. Agreement between methods doesn't show that they're right.", "quantities": [{"quantity": "the adsorption energy, in eV", "methods_and_checks": ["Plane-wave PAW DFT on slabs in VASP 6.6.1, with no zero-point terms. A learned potential proposed the structures, r²SCAN+rVV10 converged them, and any other method is a single point on those. Where 17 saddles from the same search were set against experiments, mostly for small molecules on silicon and metals, r²SCAN+rVV10's energy from the gas was off by 0.38 eV on average (70% of their mean size), and too low in 16. Against seven measured activation energies of eliminations from silanes, halodisilanes and germanes in the gas, r²SCAN+rVV10 with zero-point terms was off by 0.18 eV on average (8%), and missed our mark on the changes between like reactions (0.28 eV off, or about 100% of their mean size). On those molecules ωB97M-V (7%) and CCSD(T) (5%) met our marks. The highest step of one atom's removal didn't predict the measured activation energies of eight whole etches of Si and SiO₂, and missed our mark. Three of those, all by halogens or their atoms, had a stage for which no path to a stable product was found, and the other five were off by 0.8 eV on average (about 80%). These checks, and any counts of repeated searches, are from calculations in our DFT code, another code. The quickest 26 of 28 steps that were searched afresh in both codes had the same sort of outcome, though in one a search found only a part of the path. Their r²SCAN+rVV10 barriers and other energies differed by a mean 0.018 eV (under 2%), and by at most 0.05 eV but for two reaction energies (0.13 and 0.28 eV), whose searches probably found different products. The other 2 weren't compared. RPBE has no dispersion term, so can put a state that dispersion binds, as it does a large adsorbed molecule, far too high. The methods' agreement is therefore also counted without it. A value “on a cluster” is a hybrid's on the slab, corrected to the named method on a cluster that is cut from it, and so isn't independent of that hybrid's."], "members": [{"member": "Cl₂", "note": "Its own record lists a doubt. Earlier steps pressed their atoms into a tight place, and the value includes the relief of any strain there.", "r²SCAN+rVV10": -0.24, "HSE06-D3(BJ)": -0.25, "rev-vdW-DF2": -0.26, "RPBE": 0.14, "ωB97M-V on a cluster": -0.23}, {"member": "HCl", "note": "Earlier steps pressed their atoms into a tight place, and the value includes the relief of any strain there.", "r²SCAN+rVV10": -0.25, "CCSD(T) on a cluster": -0.22, "HSE06-D3(BJ)": -0.26, "rev-vdW-DF2": -0.24, "RPBE": 0.03, "ωB97M-V on a cluster": -0.22}], "agreement": {"margin": 0.03, "all methods but RPBE and ωB97M-V on a cluster and CCSD(T) on a cluster": {"on_each_member's_sign": {"agree": 2, "disagree": 0}, "on_each_pair's_order": {"agree": 0, "disagree": 0, "too_close_to_tell": 1}}, "all methods": {"on_each_member's_sign": {"agree": 0, "disagree": 1, "too_close_to_tell": 1}, "on_each_pair's_order": {"agree": 0, "disagree": 0, "too_close_to_tell": 1}}, "HSE06-D3(BJ) against r²SCAN+rVV10": {"on_each_member's_sign": {"agree": 2, "disagree": 0}, "on_each_pair's_order": {"agree": 0, "disagree": 0, "too_close_to_tell": 1}, "mean_difference": -0.01, "mean_absolute_difference_as_percent_of_the_mean_size": 4.1, "mean_absolute_difference_in_changes_between_members_as_percent_of_their_mean_size": null}, "rev-vdW-DF2 against r²SCAN+rVV10": {"on_each_member's_sign": {"agree": 2, "disagree": 0}, "on_each_pair's_order": {"agree": 0, "disagree": 0, "too_close_to_tell": 1}, "mean_difference": -0.005, "mean_absolute_difference_as_percent_of_the_mean_size": 6.1, "mean_absolute_difference_in_changes_between_members_as_percent_of_their_mean_size": null}, "RPBE against r²SCAN+rVV10": {"on_each_member's_sign": {"agree": 0, "disagree": 1, "too_close_to_tell": 1}, "on_each_pair's_order": {"agree": 0, "disagree": 0, "too_close_to_tell": 1}, "mean_difference": 0.33, "mean_absolute_difference_as_percent_of_the_mean_size": 134.7, "mean_absolute_difference_in_changes_between_members_as_percent_of_their_mean_size": null}, "ωB97M-V on a cluster against r²SCAN+rVV10": {"on_each_member's_sign": {"agree": 2, "disagree": 0}, "on_each_pair's_order": {"agree": 0, "disagree": 0, "too_close_to_tell": 1}, "mean_difference": 0.02, "mean_absolute_difference_as_percent_of_the_mean_size": 8.2, "mean_absolute_difference_in_changes_between_members_as_percent_of_their_mean_size": null}}}, {"quantity": "the reaction energy, in eV", "methods_and_checks": ["Plane-wave PAW DFT on slabs in VASP 6.6.1, with no zero-point terms. A learned potential proposed the structures, r²SCAN+rVV10 converged them, and any other method is a single point on those. Where 17 saddles from the same search were set against experiments, mostly for small molecules on silicon and metals, r²SCAN+rVV10's energy from the gas was off by 0.38 eV on average (70% of their mean size), and too low in 16. Against seven measured activation energies of eliminations from silanes, halodisilanes and germanes in the gas, r²SCAN+rVV10 with zero-point terms was off by 0.18 eV on average (8%), and missed our mark on the changes between like reactions (0.28 eV off, or about 100% of their mean size). On those molecules ωB97M-V (7%) and CCSD(T) (5%) met our marks. The highest step of one atom's removal didn't predict the measured activation energies of eight whole etches of Si and SiO₂, and missed our mark. Three of those, all by halogens or their atoms, had a stage for which no path to a stable product was found, and the other five were off by 0.8 eV on average (about 80%). These checks, and any counts of repeated searches, are from calculations in our DFT code, another code. The quickest 26 of 28 steps that were searched afresh in both codes had the same sort of outcome, though in one a search found only a part of the path. Their r²SCAN+rVV10 barriers and other energies differed by a mean 0.018 eV (under 2%), and by at most 0.05 eV but for two reaction energies (0.13 and 0.28 eV), whose searches probably found different products. The other 2 weren't compared. RPBE has no dispersion term, so can put a state that dispersion binds, as it does a large adsorbed molecule, far too high. The methods' agreement is therefore also counted without it. A value “on a cluster” is a hybrid's on the slab, corrected to the named method on a cluster that is cut from it, and so isn't independent of that hybrid's."], "members": [{"member": "Cl₂", "note": "Its own record lists a doubt. Earlier steps pressed their atoms into a tight place, and the value includes the relief of any strain there.", "r²SCAN+rVV10": -4.35, "HSE06-D3(BJ)": -4.11, "rev-vdW-DF2": -4.02, "RPBE": -3.74, "ωB97M-V on a cluster": -4.39}, {"member": "HCl", "note": "Earlier steps pressed their atoms into a tight place, and the value includes the relief of any strain there.", "r²SCAN+rVV10": -2.01, "CCSD(T) on a cluster": -1.94, "HSE06-D3(BJ)": -1.78, "rev-vdW-DF2": -1.85, "RPBE": -1.89, "ωB97M-V on a cluster": -2.01}], "agreement": {"margin": 0.03, "all methods but RPBE and ωB97M-V on a cluster and CCSD(T) on a cluster": {"on_each_member's_sign": {"agree": 2, "disagree": 0}, "on_each_pair's_order": {"agree": 1, "disagree": 0}}, "all methods": {"on_each_member's_sign": {"agree": 2, "disagree": 0}, "on_each_pair's_order": {"agree": 1, "disagree": 0}}, "HSE06-D3(BJ) against r²SCAN+rVV10": {"on_each_member's_sign": {"agree": 2, "disagree": 0}, "on_each_pair's_order": {"agree": 1, "disagree": 0}, "mean_difference": 0.235, "mean_absolute_difference_as_percent_of_the_mean_size": 7.4, "mean_absolute_difference_in_changes_between_members_as_percent_of_their_mean_size": 0.4}, "rev-vdW-DF2 against r²SCAN+rVV10": {"on_each_member's_sign": {"agree": 2, "disagree": 0}, "on_each_pair's_order": {"agree": 1, "disagree": 0}, "mean_difference": 0.245, "mean_absolute_difference_as_percent_of_the_mean_size": 7.7, "mean_absolute_difference_in_changes_between_members_as_percent_of_their_mean_size": 7.3}, "RPBE against r²SCAN+rVV10": {"on_each_member's_sign": {"agree": 2, "disagree": 0}, "on_each_pair's_order": {"agree": 1, "disagree": 0}, "mean_difference": 0.365, "mean_absolute_difference_as_percent_of_the_mean_size": 11.5, "mean_absolute_difference_in_changes_between_members_as_percent_of_their_mean_size": 20.9}, "ωB97M-V on a cluster against r²SCAN+rVV10": {"on_each_member's_sign": {"agree": 2, "disagree": 0}, "on_each_pair's_order": {"agree": 1, "disagree": 0}, "mean_difference": -0.02, "mean_absolute_difference_as_percent_of_the_mean_size": 0.6, "mean_absolute_difference_in_changes_between_members_as_percent_of_their_mean_size": 1.7}}}]}